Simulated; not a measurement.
{"formula": "Cd(CH4N2S)2(SCN)2·2H2O", "space_group": "P-1", "property": "band gap under pressure", "method": {"name": "r²SCAN+rVV10, from cells of slightly less and more volume with the shape and atoms relaxed, at 0 K", "program": "dft", "known_error": "In our tests of r²SCAN on nine mostly stiff crystals without moments, the gap's dE/d ln V was on average 1.0 eV from the measured one and its dE/dP 7 meV per GPa, though a soft crystal's error per GPa can be many times that."}, "notes": ["Its molecules, chains or layers are only weakly bound to one another, so the modulus, and any slope per GPa, is rough.", "The remaining notes are on the crystal's structure and ground state.", "The gap in r²SCAN+rVV10 is typically 20 to 30% too narrow, by our tests."], "caution": "Some of these results are doubtful; see the notes after them.", "values": {"gap_slope_with_pressure_meV_per_GPa": -76.8, "gap_slope_with_log_volume_eV": 1.3, "least_direct_gap_slope_with_log_volume_eV": 0.4, "hydrostatic_bulk_modulus_GPa": 17.0}, "structure": {"cell": {"a": 5.76, "b": 7.15, "c": 8.66, "alpha": 75.14, "beta": 77.95, "gamma": 89.74}, "sites": [["Cd", "1a", 0, 0, 0], ["C", "2i", 0.0767, 0.2039, 0.5646], ["C", "2i", 0.4949, 0.2272, 0.0258], ["O", "2i", 0.3088, 0.5721, 0.6831], ["N", "2i", 0.1527, 0.8458, 0.4002], ["N", "2i", 0.1701, 0.3281, 0.4224], ["N", "2i", 0.3062, 0.1471, 0.0765], ["H", "2i", 0.0651, 0.3797, 0.3423], ["H", "2i", 0.2255, 0.9452, 0.2947], ["H", "2i", 0.2567, 0.7861, 0.4793], ["H", "2i", 0.2858, 0.593, 0.7922], ["H", "2i", 0.3061, 0.4312, 0.6999], ["H", "2i", 0.3475, 0.3639, 0.39], ["S", "2i", 0.2424, 0.6621, 0.0414], ["S", "2i", 0.2591, 0.1133, 0.6981]], "relaxed_in": "r²SCAN+rVV10", "starting_structure": "a measured one from the Crystallography Open Database"}, "ground_state": {"method": "r²SCAN+rVV10", "program": "dft", "energy_above_hull_meV_per_atom": 88, "band_gap_eV": 3.94, "magnetic_order": "none"}, "notes_on_the_results": {"notes": ["With 2% less and more volume (steps of 0.02 in ln V), and the shape and atoms relaxed, the pressure changes by +0.36 and −0.31 GPa, which is a bulk modulus of 17.0 GPa. Each 1% of volume changes a by 0.24%, b by 0.47% and c by 0.38%, and the angles too.", "The r²SCAN+rVV10 gap changes by −27 meV when squeezed and by +25 meV when stretched, so dE/d ln V is 1.30 eV and dE/dP is −76.8 meV per GPa.", "The least direct gap changes by −8 meV when squeezed and by +8 meV when stretched, so its dE/d ln V is 0.40 eV and its dE/dP is −23.7 meV per GPa.", "A slope of under 1 eV in the volume is within the method's error, so even its sign is unsure.", "The remaining notes are on the crystal's structure and ground state.", "Its volume ends 5% smaller than in the measured structure from which it began. The calculation leaves out thermal and zero-point expansion."]}, "run_times": {"this_property": ["r²SCAN+rVV10 relaxation in a fixed cell, 11 runs (29 atoms, 128 k-points): from 17 s (1 step) to 60 s (8 steps) on 16 vCPUs (AMD EPYC), summing to 7.7 min.", "r²SCAN+rVV10 single point with band energies, 3 runs (29 atoms, 36 k-points): from 9 s (bands at 79 k-points) to 12 s (bands at 78 k-points) on 16 vCPUs (AMD EPYC), summing to 32 s.", "Together these used 2.2 vCPU-hours."]}}